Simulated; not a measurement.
{"formula": "BaAl2Te2Se2", "space_group": "Cccm", "property": "effective masses", "method": {"name": "r²SCAN+rVV10 without spin–orbit coupling or phonons, as the bare bands' conductivity masses, averaged over each edge's carriers at 300 K", "program": "The DFT code and BoltzTraP2 26.3.1", "known_error": "In our tests against HSE06 with spin–orbit coupling, r²SCAN's mean masses were 8% off for the electrons of 12 semiconductors and 13% off for the holes of nine, which were mostly too light."}, "notes": ["A carrier's mass is the harmonic mean over directions.", "The distance to the next band is the least at one k-point, among the states within 0.1 eV of the edge.", "Spin–orbit coupling on its heavy atoms can change the masses markedly.", "Coordinates of k are in the reciprocal axes of the conventional cell.", "The remaining notes are on the crystal's structure and ground state.", "The gap in r²SCAN+rVV10 is typically 20 to 30% too narrow, by our tests."], "caution": "Some of these results are doubtful; see the notes after them.", "values": {"electron_mass_mₑ": 0.45, "electron_masses_by_direction_mₑ": {"along b": 0.37, "along a": 0.45, "along c": 0.59}, "electron_density_of_states_mass_mₑ": 0.44, "effective_density_of_conduction_states_at_300_K_per_cm3": 7.4e+18, "conduction_bottom_at": "zone-boundary point k = (0, 1, 0)", "distance_to_the_next_conduction_band_eV": 0.69, "hole_mass_mₑ": 0.76, "hole_masses_by_direction_mₑ": {"along b": 0.35, "along a": 1.0, "along c": 7.7}, "hole_density_of_states_mass_mₑ": 1.7, "effective_density_of_valence_states_at_300_K_per_cm3": 5.5e+19, "valence_top_at": "near k = (0, 0, 0.39)", "distance_to_the_next_valence_band_eV": 0.0}, "structure": {"cell": {"a": 6.497, "b": 11.754, "c": 11.789}, "sites": [["Ba", "4a", 0, 0, 0.25], ["Al", "8l", 0.0164, 0.2536, 0], ["Te", "8l", 0.2481, 0.9182, 0], ["Se", "8k", 0.25, 0.25, 0.1581]], "relaxed_in": "r²SCAN+rVV10", "starting_structure": "a calculated one, made by putting other elements into a structure from the Materials Project or the Crystallography Open Database and relaxing it with the learned potential PET-OMat"}, "ground_state": {"method": "r²SCAN+rVV10", "program": "dft", "energy_above_hull_meV_per_atom": 25, "magnetic_order": "none"}, "notes_on_the_results": {"notes": ["With spin–orbit coupling the valence top is at Γ, so the holes' masses may differ from these."]}, "run_times": {"this_property": ["r²SCAN+rVV10 single point with band energies, 6 runs (14 atoms, 24 k-points): from 8 s (bands at 28 k-points) to 28 s (bands at 320 k-points) on 16 vCPUs (AMD EPYC), summing to 1.9 min.", "r²SCAN+rVV10 single point with band energies (14 atoms, 24 k-points, bands at 1 k-point): 12 s on 4 vCPUs (AMD EPYC).", "BoltzTraP2, band interpolation and Boltzmann transport (14 atoms, 5 bands, 444 irreducible k-points): 8 s on 4 vCPUs (AMD EPYC).", "Together these used 31 vCPU-minutes."]}}